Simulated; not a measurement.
{"film": "amorphous SiO₂ of ordinary density, built by bond switching", "gas": "N₂", "method": "Plane-wave PAW DFT in VASP 6.6.1, at Γ, in fixed periodic cells with one neutral molecule or atom of the gas. The learned potential PET-MAD-S 1.6, with D3, proposed the sites and paths, and chose the optimiser's steps. Any structure here was then relaxed on r²SCAN+rVV10's own forces, with a cutoff of 400 eV and VASP's standard PAW datasets for most non-metals. Those settings also gave the vibrations, and leave multiple bonds such as N₂'s about 1% too long. Energies are single points at those structures, with more accurate datasets and a cutoff of 600 eV, in r²SCAN+rVV10, rev-vdW-DF2, PBE0-D3(BJ) and r²SCAN. The last lacks long-range dispersion, and any of them may prefer another site or path than the first's. Spin is assumed to be absent. Energies have no zero-point or thermal term, unless they say so.", "cells": "The film is modelled by 5 periodic cells, with no surface, which were chosen from 12 for a low energy and a wide gap. Each was built from chosen groups, with no dangling bond, by Wooten, Winer and Weaire's bond switching on our own rough springs, at a chosen 2.2 g/cm³, so its chemistry is assumed, and a deposited film has more defects. The learned potential PET-MAD-S 1.6 then relaxed each, with or without a brief anneal, and kept whichever of 50 or more local disturbances lowered it, and r²SCAN+rVV10 relaxed it to zero stress. This case tried 5 of them, with their atoms relaxed again in VASP.", "check_against_measurements": "This case is in the bond-switched set, which just missed. r²SCAN+rVV10's medians, with zero-point energy, were compared with measurements by marks that were set beforehand. Plain, melt-quenched amorphous SiO₂ passes, against silica glass. For He, Ne, H₂, O₂, Ar and N₂ the barriers to diffusion are off by 0.11 eV (14%) on average, and the permeabilities, at 200 to 1,000 °C, by a factor of 5. With Kr too, the permeabilities' activation energies are off by 0.16 eV (19%). Ar's barriers are too high, and O₂'s and N₂'s too low. SiO₂ of ordinary density that was built by bond switching is too open: its permeabilities are about 30 times too high, and their activation energies just miss their mark of 25%. A looser set of four barriers to diffusion, whose real films may differ from these cells, is off by 44%, and misses its mark of 35%. He's in amorphous ZrSiO₄ is within 1%, and water's is too low by under 10% in SiO₂ and by about a quarter in porous SiCOH, but H₂'s in hydrogenated carbon is six times too high. Against membranes that probably have pores or defects, with no mark, the activation energies of He and H₂ in SiC:H are six to eight times too high, and in the most methylated SiCOH, He's is about 20% too high and CO₂'s a third of the measured one. So a deposited film may pass a gas far more easily than these cells do.", "known_errors": "These are of the barrier to permeation in r²SCAN+rVV10, with percentages of the values' mean size. A case's cells scatter by 0.42 eV (37%) on average, as a standard deviation, so a median of five is itself rough. In cells of 22 films, nearly all of light elements, eight k-points or single points in a second code (our DFT code) each moved it by under 0.01 eV (under 1%) on average. Relaxing at the final settings moved it by 0.02 eV (1%), mostly through one cell that fell by a fifth. In the learned potential, eight copies of the cell with one molecule lowered it by 0.04 eV (3%) on average, and by up to 0.12 eV, in the 20 that converged. A harder search from another seed gave the same value, to 0.03 eV, in 24 of 28 cells, a lower one in two, a higher one in one, and no path in one. ", "film_alone": {"atoms_in_a_cell": {"Si": 36, "O": 72}, "density_g_per_cm3": 2.24, "median_gap_at_Γ_eV": {"r²SCAN+rVV10": 6.28, "rev-vdW-DF2": 5.5, "PBE0-D3(BJ)": 8.31, "r²SCAN": 6.41}}, "definitions": "A cell's path is the lowest that was found on which the gas can go on without end, in any one direction, through the periodic film. A window is a narrow place between two voids, and a top is a maximum of the energy along a path. The barrier to permeation is the highest top's energy minus the free gas's, and is negative where the whole path lies below that. The barrier to diffusion is that top's energy minus the cell's lowest site's, for a gas that has come to equilibrium among the sites. The gas has to stay whole, with no new covalent bond, though it may bind to a metal's ion, and H₂O, NH₃, HF and H₂ to any cation. Nothing here includes pinholes, cracks, grain boundaries, pores wider than a cell or transport after a reaction, any of which can carry far more in a real film. The potential searched the windows, dropping any hop in which the gas reacts, and it alone shows that a path joins up. DFT converged those of its tops that could be the highest, and their rivals, and then relaxed to both sides of the highest. A ring is a loop of the film's bonds at that top. The gas is followed in straight lines from the top to the minima on both sides, and may cross the smallest ring well before or after the top, which counts only if that ring is still whole. A larger ring is also named if one was found around the gas at the top. A top's lowest vibration is taken for the one along the path, and is left out. The gas's vibrations are harmonic, with the film held. One whose force constant is negative or under 0.05 eV/Å² is listed as soft, and is raised to that wherever it's used. The film's strain energy is that of its atoms as they stand, with the gas taken away, minus the relaxed film's. Two of the film's atoms count as bonded up to 0.33 Å beyond their covalent radii's sum, but not a metal to a metal, Si or Ge, nor two cations that only share an edge. A bond is listed as broken or made only if their distance also changes by more than 0.5 Å.", "cells_with_a_value": 5, "median_barrier_to_permeation_eV": {"r²SCAN+rVV10": 0.72, "rev-vdW-DF2": 0.85, "PBE0-D3(BJ)": 0.82, "r²SCAN": 0.99}, "methods_with_dispersion_agree_on_that": {"on_the_sign": true, "spread_eV": 0.13, "as_a_percent_of_r²SCAN+rVV10's": 18}, "median_barrier_to_diffusion_eV": {"r²SCAN+rVV10": 0.99, "rev-vdW-DF2": 1.02, "PBE0-D3(BJ)": 1.04, "r²SCAN": 1.01}, "r²SCAN+rVV10's_medians_with_the_gas's_zero-point_energy_eV": {"permeation": 0.78, "diffusion": 1.01}, "rough_permeability": {"about": "By transition-state theory at each cell's highest top alone: (kT/h) × (q_top/q_gas) × exp(−E/kT) × L²/(3V) ÷ RT. E is the barrier to permeation with no zero-point energy, L the path's repeat and V the cell's volume. q_top is the partition function of the gas's vibrations there, less the lowest, and q_gas the free ideal gas's in a unit volume, both from the bottoms of their wells. Every method takes r²SCAN+rVV10's vibrations. For a dilute gas, the flux through a film is this times the difference in pressure, divided by the thickness. It leaves out other paths and tops, tunnelling, the film's own motion and any change in the film on heating. It's therefore uncertain by a power of ten at best, and by many where the barrier is high, the film is cold or the cells differ.", "median_log10_of_mol_per_m_s_Pa": {"25 °C": {"r²SCAN+rVV10": -28.5, "rev-vdW-DF2": -30.7, "PBE0-D3(BJ)": -30.1, "r²SCAN": -33.1}, "200 °C": {"r²SCAN+rVV10": -23.6, "rev-vdW-DF2": -25.0, "PBE0-D3(BJ)": -24.7, "r²SCAN": -26.6}, "400 °C": {"r²SCAN+rVV10": -21.1, "rev-vdW-DF2": -22.1, "PBE0-D3(BJ)": -21.8, "r²SCAN": -23.2}, "900 °C": {"r²SCAN+rVV10": -18.5, "rev-vdW-DF2": -19.0, "PBE0-D3(BJ)": -18.9, "r²SCAN": -19.6}}, "r²SCAN+rVV10's_in_each_cell": {"25 °C": [-20.0, -33.0, -28.5, -25.7, -32.5], "200 °C": [-18.1, -26.4, -23.6, -21.8, -26.0], "400 °C": [-17.0, -23.0, -21.1, -19.8, -22.7], "900 °C": [-15.8, -19.5, -18.5, -17.6, -19.2]}}, "by_cell": {"cell 1": {"search": "The potential tried 72 windows and relaxed 18 hops among 18 sites, in 15,979 force calls. The path repeats after 12.2 Å. DFT was run at 1 of its 3 tops, and at 1 of rival paths.", "highest_top": {"energy_above_the_free_gas_eV": {"r²SCAN+rVV10": 0.25, "rev-vdW-DF2": 0.36, "PBE0-D3(BJ)": 0.31, "r²SCAN": 0.5}, "r²SCAN+rVV10": {"zero-point_energy_above_the_free_gas's_eV": 0.04, "gas's_wavenumbers_per_cm": [90, 160, 230, 260, 2490], "gas's_bonds_Å": [1.112], "nearest_contacts_Å": "N···O 2.61, N···O 2.71, N···O 2.71, N···O 2.76, N···O 2.84, N···O 2.93", "gas's_Bader_charge": -0.02, "from_its_centre_to_the_untouched_film's_nearest_atom_Å": 2.62, "film's_largest_move_Å": "O 0.16", "film's_strain_energy_eV": 0.11, "film's_bonds_changed": "none", "gas's_atoms_from_its_centre_Å": "N 0.14 0.21 -0.49; N -0.14 -0.21 0.49", "film's_atoms_within_4_Å_of_that_centre": "O 0.33 -2.70 -0.49; O -1.91 1.71 -1.11; O 2.49 -1.14 -0.58; O 0.78 2.16 1.75; O -2.57 0.68 1.45; O 2.44 0.08 1.84; Si -2.54 1.93 0.39; Si 3.27 -0.17 0.46; Si 1.92 -2.65 -0.78; O -2.36 -2.50 -0.32; Si 1.87 1.37 2.65; Si -1.10 -3.30 -0.96; O 3.41 1.30 -0.20; O -1.67 3.07 1.15; Si -0.20 3.44 1.71; Si -1.49 2.81 -2.25"}}, "barrier_to_diffusion_eV": {"r²SCAN+rVV10": 0.55, "rev-vdW-DF2": 0.64, "PBE0-D3(BJ)": 0.61, "r²SCAN": 0.58}, "the_step_across_that_top_in_r²SCAN+rVV10": {"gas's_move_Å": 6.3, "film's_largest_move_Å": 0.1, "smallest_ring_found_that_the_gas_passes_through": "Si₈O₈", "larger_ring_found_around_the_gas_at_the_top": "Si₁₀O₁₀", "top_above_the_minima_on_its_two_sides,_at_the_relaxations'_settings_eV": [0.37, 0.45]}}, "cell 2": {"search": "The potential tried 71 windows and relaxed 10 hops among 15 sites, in 14,933 force calls. The path repeats after 11.5 Å. DFT was run at 2 of its 4 tops, and at 0 of rival paths.", "highest_top": {"energy_above_the_free_gas_eV": {"r²SCAN+rVV10": 0.99, "rev-vdW-DF2": 1.08, "PBE0-D3(BJ)": 1.1, "r²SCAN": 1.27}, "r²SCAN+rVV10": {"it_is": "a converged saddle", "zero-point_energy_above_the_free_gas's_eV": 0.06, "gas's_wavenumbers_per_cm": [150, 180, 300, 320, 2470], "gas's_bonds_Å": [1.113], "nearest_contacts_Å": "N···O 2.53, N···O 2.54, N···O 2.62, N···O 2.65, N···O 2.66, N···O 2.93", "gas's_Bader_charge": -0.03, "from_its_centre_to_the_untouched_film's_nearest_atom_Å": 2.32, "film's_largest_move_Å": "O 0.41", "film's_strain_energy_eV": 0.43, "film's_bonds_changed": "none", "gas's_atoms_from_its_centre_Å": "N 0.55 -0.08 0.06; N -0.55 0.08 -0.06", "film's_atoms_within_4_Å_of_that_centre": "O -0.12 2.33 1.01; O -0.84 -2.55 0.06; O 0.64 0.27 2.66; O 1.49 -0.72 -2.21; O -1.01 -1.18 -2.36; Si -0.29 1.60 2.43; O -0.06 1.35 -2.66; Si 0.16 -0.23 -2.97; Si -1.16 -2.57 -1.52; Si 0.22 -1.29 2.98; O -1.34 -1.46 2.59; O -1.84 1.13 2.53; O 0.89 -2.47 2.09; Si 0.05 -3.45 1.08; Si -2.47 -0.34 2.81; O 3.47 -1.38 -0.55; Si 2.77 -1.65 -1.99; O -0.64 3.54 -1.19; Si -0.19 3.80 0.35; Si -0.37 2.94 -2.67"}}, "barrier_to_diffusion_eV": {"r²SCAN+rVV10": 1.28, "rev-vdW-DF2": 1.35, "PBE0-D3(BJ)": 1.4, "r²SCAN": 1.35}, "the_step_across_that_top_in_r²SCAN+rVV10": {"gas's_move_Å": 6.9, "film's_largest_move_Å": 0.1, "smallest_ring_found_that_the_gas_passes_through": "Si₇O₇", "top_above_the_minima_on_its_two_sides,_at_the_relaxations'_settings_eV": [1.1, 1.28]}}, "cell 3": {"search": "The potential tried 71 windows and relaxed 14 hops among 18 sites, in 17,404 force calls. The path repeats after 11.6 Å. DFT was run at 2 of its 4 tops, and at 0 of rival paths.", "highest_top": {"energy_above_the_free_gas_eV": {"r²SCAN+rVV10": 0.72, "rev-vdW-DF2": 0.85, "PBE0-D3(BJ)": 0.82, "r²SCAN": 0.99}, "r²SCAN+rVV10": {"it_is": "a converged saddle", "zero-point_energy_above_the_free_gas's_eV": 0.06, "gas's_wavenumbers_per_cm": [190, 210, 260, 280, 2480], "gas's_bonds_Å": [1.113], "nearest_contacts_Å": "N···O 2.53, N···O 2.56, N···O 2.65, N···O 2.73, N···O 2.79, N···O 2.81", "gas's_Bader_charge": -0.03, "from_its_centre_to_the_untouched_film's_nearest_atom_Å": 2.38, "film's_largest_move_Å": "O 0.23", "film's_strain_energy_eV": 0.23, "film's_bonds_changed": "none", "gas's_atoms_from_its_centre_Å": "N -0.23 0.33 0.38; N 0.23 -0.33 -0.39", "film's_atoms_within_4_Å_of_that_centre": "O -0.91 1.07 -2.15; O 0.93 -1.91 1.63; O -1.71 -1.89 0.96; O 1.77 0.99 1.83; O 2.32 1.49 -0.74; Si 2.83 0.76 0.61; Si -2.42 0.98 -1.54; O -2.77 -0.53 -1.16; Si -0.57 -2.30 2.04; O 2.99 -0.84 0.44; O -2.49 1.90 -0.20; Si -2.48 -1.96 -0.45; O -0.35 3.41 0.12; Si 2.50 -2.08 1.37; O -1.56 -2.85 -1.44; O -0.17 -1.68 -3.38; Si -0.13 1.87 -3.33; O -0.91 -1.49 3.40; Si -1.91 3.42 -0.29; Si 2.25 2.87 -1.57; O 1.09 2.71 -2.70"}}, "barrier_to_diffusion_eV": {"r²SCAN+rVV10": 0.99, "rev-vdW-DF2": 1.02, "PBE0-D3(BJ)": 1.04, "r²SCAN": 1.01}, "the_step_across_that_top_in_r²SCAN+rVV10": {"gas's_move_Å": 4.1, "film's_largest_move_Å": 0.3, "smallest_ring_found_that_the_gas_passes_through": "Si₇O₇", "top_above_the_minima_on_its_two_sides,_at_the_relaxations'_settings_eV": [0.36, 0.45]}}, "cell 4": {"search": "The potential tried 71 windows and relaxed 11 hops among 35 sites, in 15,958 force calls. The path repeats after 12.3 Å. DFT was run at 1 of its 3 tops, and at 0 of rival paths.", "highest_top": {"energy_above_the_free_gas_eV": {"r²SCAN+rVV10": 0.57, "rev-vdW-DF2": 0.67, "PBE0-D3(BJ)": 0.64, "r²SCAN": 0.81}, "r²SCAN+rVV10": {"it_is": "a converged saddle", "zero-point_energy_above_the_free_gas's_eV": 0.05, "gas's_wavenumbers_per_cm": [180, 210, 220, 260, 2490], "gas's_bonds_Å": [1.111], "nearest_contacts_Å": "N···O 2.55, N···O 2.74, N···O 2.74, N···O 2.76, N···O 2.77, N···O 2.93", "gas's_Bader_charge": -0.01, "from_its_centre_to_the_untouched_film's_nearest_atom_Å": 2.38, "film's_largest_move_Å": "O 0.18", "film's_strain_energy_eV": 0.15, "film's_bonds_changed": "none", "gas's_atoms_from_its_centre_Å": "N -0.49 0.22 -0.12; N 0.49 -0.22 0.12", "film's_atoms_within_4_Å_of_that_centre": "O 0.44 0.43 -2.48; O -0.48 0.45 2.61; O 0.86 2.35 1.10; O -1.37 -1.79 1.55; O -1.36 -2.21 -1.02; Si 0.49 1.73 2.57; Si -0.83 -1.11 2.89; O 2.06 2.11 -1.30; O 1.28 -2.74 -1.16; Si 1.95 1.00 -2.45; Si 2.27 2.37 0.27; Si -1.97 -2.72 0.40; Si -0.15 -2.79 -1.93; Si -0.31 -0.44 -3.61; O 3.27 1.29 1.02; O 3.02 -0.16 -2.11; O -0.02 -2.01 -3.34; O -1.89 -0.24 -3.40; O 1.91 1.31 3.23; O 0.45 -1.88 3.49"}}, "barrier_to_diffusion_eV": {"r²SCAN+rVV10": 0.85, "rev-vdW-DF2": 0.91, "PBE0-D3(BJ)": 0.89, "r²SCAN": 0.85}, "the_step_across_that_top_in_r²SCAN+rVV10": {"gas's_move_Å": 6.5, "film's_largest_move_Å": 0.2, "smallest_ring_found_that_the_gas_passes_through": "Si₇O₇", "top_above_the_minima_on_its_two_sides,_at_the_relaxations'_settings_eV": [0.84, 0.55]}}, "cell 5": {"search": "The potential tried 71 windows and relaxed 15 hops among 18 sites, in 18,060 force calls. The path repeats after 11.9 Å. DFT was run at 1 of its 4 tops, and at 0 of rival paths.", "highest_top": {"energy_above_the_free_gas_eV": {"r²SCAN+rVV10": 0.98, "rev-vdW-DF2": 1.06, "PBE0-D3(BJ)": 1.06, "r²SCAN": 1.24}, "r²SCAN+rVV10": {"it_is": "the highest of a few structures that were relaxed across the path, as no saddle converged near the proposed one", "zero-point_energy_above_the_free_gas's_eV": 0.05, "gas's_wavenumbers_per_cm": [110, 130, 290, 300, 2490], "gas's_bonds_Å": [1.112], "nearest_contacts_Å": "N···O 2.52, N···O 2.52, N···O 2.58, N···O 2.62, N···Si 2.98, N···O 3.05", "gas's_Bader_charge": -0.02, "from_its_centre_to_the_untouched_film's_nearest_atom_Å": 2.03, "film's_largest_move_Å": "O 0.54", "film's_strain_energy_eV": 0.53, "film's_bonds_changed": "none", "gas's_atoms_from_its_centre_Å": "N -0.37 -0.42 0.01; N 0.37 0.42 -0.01", "film's_atoms_within_4_Å_of_that_centre": "O 1.07 -1.59 -1.69; O -0.16 0.86 2.42; O -2.38 0.85 1.01; O 0.32 0.85 -2.59; Si 1.39 -0.35 -2.70; O 2.23 -0.36 2.27; Si -1.75 1.13 2.45; Si 0.87 -0.16 3.11; O 1.51 -2.86 0.62; Si 2.06 -2.57 -0.88; Si -3.27 1.06 -0.31; O -2.60 2.14 -1.30; O 0.16 -1.58 3.24; O 2.84 0.26 -2.23; O -3.56 -0.34 -1.07; O 3.77 0.52 0.38"}}, "barrier_to_diffusion_eV": {"r²SCAN+rVV10": 1.26, "rev-vdW-DF2": 1.31, "PBE0-D3(BJ)": 1.33, "r²SCAN": 1.3}, "the_step_across_that_top_in_r²SCAN+rVV10": {"gas's_move_Å": 6.2, "film's_largest_move_Å": 0.0, "smallest_ring_found_that_the_gas_passes_through": "Si₈O₈", "top_above_the_minima_on_its_two_sides,_at_the_relaxations'_settings_eV": [1.27, 1.26]}}}, "run_times": ["r²SCAN+rVV10 relaxation and vibrations of the free gas, in VASP (2 atoms): 443 s on 16 vCPUs (Intel Xeon).", "single points in r²SCAN+rVV10, then rev-vdW-DF2, then r²SCAN, then PBE0-D3(BJ), in VASP, 16 runs (2 to 110 atoms): 156 to 1,847 s each on 16 vCPUs (AMD EPYC, Intel Xeon).", "r²SCAN+rVV10 relaxation of the film alone, in VASP, 7 runs (108 atoms): 224 to 429 s each on 16 vCPUs (AMD EPYC, Intel Xeon).", "the search for sites and paths with the learned potential PET-MAD-S 1.6, 5 runs (110 atoms): 2,392 to 4,049 s each on 16 vCPUs (AMD EPYC).", "r²SCAN+rVV10 relaxation of the gas at a site, in VASP, 18 runs (110 atoms): 201 to 1,156 s each on 16 vCPUs (AMD EPYC, Intel Xeon).", "r²SCAN+rVV10 search for the saddle at a top, in VASP, 8 runs (110 atoms): 433 to 2,408 s each on 16 vCPUs (AMD EPYC, Intel Xeon).", "r²SCAN+rVV10 relaxations from both sides of the highest top, in VASP, 5 runs (110 atoms): 1,434 to 2,125 s each on 16 vCPUs (AMD EPYC, Intel Xeon).", "single points in r²SCAN+rVV10, in VASP, 10 runs (108 atoms): 226 to 547 s each on 16 vCPUs (AMD EPYC, Intel Xeon).", "r²SCAN+rVV10 vibrations of the gas in the held film, in VASP, 10 runs (110 atoms): 569 to 1,514 s each on 16 vCPUs (AMD EPYC, Intel Xeon)."]}